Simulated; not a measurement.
{"fragment": "TiBr4", "formula": "TiBr4", "face": "TiSi(210)", "about": "Part of a network of reactions for the thermal atomic layer deposition of TiSi on itself. The slab was cut from the crystal at rev-vdW-DF2's lattice (a = 6.520, b = 3.632, c = 4.994 Å), and is 8.2 Å thick, with its lowest 56% of atoms held and Si outermost. In rev-vdW-DF2 it had the lowest surface energy of 38 endings of 9 low-index faces that aren't polar, each in its smallest cell, at chemical potentials midway between those of the film's equilibria with its two neighbouring solids. In rev-vdW-DF2's tests of this slab with Cl, CO and an adatom, a finer k-mesh than the energies' moved an energy of adsorption by up to 0.005 eV (0.3%), a wider cell (where the site was the same) by 0.006 eV (0.4%), and more held layers by 0.03 eV (1.6%), where the percentages are of those energies' mean size.", "method": "Plane-wave PAW DFT. rev-vdW-DF2 made the structures and vibrations, from starts that learned potentials proposed, and r²SCAN+rVV10, optB88-vdW and RPBE are single points on those structures. optB88-vdW is close kin to rev-vdW-DF2, so their agreement shows little, and RPBE has no dispersion, so it binds large fragments too weakly. A star marks what is adsorbed. Each fragment is alone in its cell on a clean face, where a film that grows is crowded and rough. Energies are electronic, with no zero-point energy unless they say so. The slab is Ti32Si32, with its lowest 36 atoms held, in a cell of 0.97 nm² by 25 Å, with a dipole correction. Its k-mesh is 2×2 shifted for structures and 3×3 shifted for energies, which are extrapolated from a Gaussian smearing of 0.2 eV. Each energy had a search for lower electronic states. rev-vdW-DF2's also tested for a magnet, and the other methods have spin only where it found one. Free molecules and solids were relaxed in rev-vdW-DF2 too, in cells and meshes of their own, and each method has one cutoff for them and the slab. Atoms count as bonded within 1.22 times the sum of their covalent radii plus 0.1 Å, and hollows of different stacking aren't told apart. Wavenumbers are with the slab held still, so by the reduced mass the stretch of a bond to one of its atoms is too low, by up to about half where that atom is much the lighter.", "search": "The learned potential PET-MAD relaxed 112 starts, which were made by bringing the free molecule down onto the face, and as that could put its centre on the slab, 72 more that were docked. It then tried 96 changes to the lowest. Another learned potential relaxed 144 more starts. DFT relaxed 5 of the proposed structures.", "known_errors": ["Against 9 binding energies of H, O and small molecules on Ru, Rh and Ir, derived from measurements, the mean absolute error was 0.33 eV (29% of the mean size) in rev-vdW-DF2, 0.49 (43%) in r²SCAN+rVV10, 0.33 (29%) in optB88-vdW and 0.29 (25%) in RPBE. In rev-vdW-DF2, all of them were too strong. RPBE's error is mostly that of NH₃ and two alkanes, which it binds too weakly or not at all. In rev-vdW-DF2, 7 differences between them of over 0.2 eV (0.61 on average) were 25% off, and 100% had the right sign. So rev-vdW-DF2 missed our pass mark (0.2 eV and 25%, with differences under 50% off and 85% right in sign). Trends between faces are barely tested. No measured case had a halogen, a precursor or a large ligand, or was on Mo or a compound.", "In all 26 whole reactions that were checked against tabulated enthalpies (of metal halides, carbonyls and RuO₄), all four methods put the way from the gaseous precursor to the film too far uphill, by a mean 1.6 to 1.9 eV a molecule (47% to 57% of the mean size). Their spread doesn't show this error, and how it's shared among the steps is unknown.", "A random 75 early fragments were searched again, about three times as hard and from another seed. In rev-vdW-DF2 that found a state over 0.1 eV lower (3% of a mean formation energy) in 6 of them, by at most 0.8 eV. The larger ones among them had had about 50 to 65 starts on PET-MAD, where later ones have 112."], "adsorption_energy_eV": {"reaction": "TiBr4(g) → TiBr4*", "rev-vdW-DF2": -2.52, "r²SCAN+rVV10": -2.5, "optB88-vdW": -2.49, "RPBE": -0.67, "range": "1.85 eV, 90% of their mean size (0.03 eV without RPBE)", "signs": "agree"}, "formation_energy_eV": {"reaction": "Ti(solid) + 4 HBr(g) → TiBr4* + 2 H2(g)", "rev-vdW-DF2": -7.41, "r²SCAN+rVV10": -7.67, "optB88-vdW": -7.65, "RPBE": -5.42, "range": "2.25 eV, 32% of their mean size (0.26 eV without RPBE)", "signs": "agree"}, "desorption": {"about": "Whole, by detailed balance with an ideal gas, assuming that every collision sticks with no barrier, on 15 sites a nm². It may react sooner. The adsorbate's atoms vibrate harmonically on a rigid slab, with imaginary modes and those under 50 cm⁻¹ raised to that, which understates the entropy of what is loosely bound.", "°C": [200, 300, 400], "rev-vdW-DF2_zero_point_change_on_adsorbing_eV": 0.01, "free_energy_of_adsorption_at_10_Pa_eV": {"rev-vdW-DF2": [-1.16, -0.88, -0.62], "r²SCAN+rVV10": [-1.14, -0.87, -0.6], "optB88-vdW": [-1.13, -0.86, -0.59], "RPBE": [0.7, 0.97, 1.24]}, "log10_rate_constant_per_s": {"rev-vdW-DF2": [-8.7, -4.2, -1.1], "r²SCAN+rVV10": [-8.5, -4.0, -0.9], "optB88-vdW": [-8.4, -3.9, -0.9], "RPBE": [11.1, 12.1, 12.8], "range": [19.8, 16.3, 13.9], "range_without_RPBE": [0.3, 0.3, 0.2]}}, "in_rev-vdW-DF2": {"bonded": "Ti to 2 Si and 3 Ti; Br to 1 Ti (×4)", "bonds_to_the_slab_Å": {"Ti1–Si(s)": [2.47, 3.0], "Ti1–Ti(s)": [3.09, 3.17, 3.27], "Br2–Ti(s)": [2.73], "Br3–Ti(s)": [2.61], "Br4–Ti(s)": [2.9], "Br5–Ti(s)": [2.57]}, "own_bonds_Å": {"Ti1–Br2": 2.59, "Ti1–Br3": 2.56, "Ti1–Br4": 2.61, "Ti1–Br5": 2.57}, "bader_charge_e": -0.88, "bader_charges_e": {"Ti1": 1.43, "Br2": -0.58, "Br3": -0.58, "Br4": -0.58, "Br5": -0.56}, "work_function_eV": {"clean": 4.59, "with_it": 4.96}, "d_band_centre_of_the_bonded_atoms_when_clean_eV": 1.05, "largest_move_of_a_slab_atom_Å": 0.22, "wavenumbers_cm-1": "44 48 58 66 78 93 107 116 120 127 138 151 216 249 269", "poses_and_their_eV_above_it_on_the_structures_mesh": [["Ti to 2 Si and 3 Ti; Br to 1 Ti (×4)", 0.0], ["Ti to 1 Si and 2 Ti; Br to 1 Ti (×3)", 0.06], ["Ti to 2 Si and 1 Ti; Br to 1 Ti (×4)", 0.12], ["Ti to 2 Si and 1 Ti; Br to 1 Ti (×2); Br to 2 Ti", 0.22]], "structure_Å": "Ti1 0.00 0.00 1.59; Br2 2.27 1.15 2.07; Br3 1.23 -2.12 2.33; Br4 -2.46 -0.72 2.11; Br5 -0.89 2.32 2.26; Si(s) -0.16 -0.07 -0.87; Ti(s) 2.13 1.04 -0.66; Ti(s) -0.75 2.32 -0.30; Ti(s) 1.50 -2.09 -0.26; Si(s) -1.08 -2.20 -0.15; Ti(s) -2.72 -0.08 -0.71"}, "run_times": ["a search for a fragment's poses with the learned potential PET-MAD (69 atoms): 682 s on 16 vCPUs (AMD EPYC).", "relaxations with a learned potential, and not DFT (69 atoms): 35 s on one shared H100.", "rev-vdW-DF2 relaxation of a slab, 6 runs (64 to 69 atoms): 52 to 223 s each on 16 vCPUs (AMD EPYC, Intel Xeon).", "rev-vdW-DF2 single point on a slab, with a search for lower electronic states, 4 runs (64 to 69 atoms): 60 to 302 s each on 16 vCPUs (AMD EPYC, Intel Xeon).", "r²SCAN+rVV10 single point on a slab, with a search for lower electronic states, 2 runs (64 to 69 atoms): 79 to 346 s each on 16 vCPUs (AMD EPYC, Intel Xeon).", "optB88-vdW single point on a slab, with a search for lower electronic states, 2 runs (64 to 69 atoms): 27 to 72 s each on 16 vCPUs (AMD EPYC, Intel Xeon).", "RPBE single point on a slab, with a search for lower electronic states, 2 runs (64 to 69 atoms): 18 to 32 s each on 16 vCPUs (AMD EPYC, Intel Xeon).", "rev-vdW-DF2 force constants of an adsorbate by finite differences in the DFT code (69 atoms): 299 s on 16 vCPUs (Intel Xeon)."]}